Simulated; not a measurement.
{"formula": "Hg2Os2O7", "space_group": "Fd-3m", "property": "relaxed structure and formation energy", "method": {"name": "r²SCAN", "program": "dft", "known_error": "On oxides and halides in our tests, it missed measured formation enthalpies by 0.07 eV per atom and volumes by 1% on average. Its competing phases and elements may have used any of our builds. Put on one zero, their energies agreed within 0.13 meV per atom in nine of ten, but about one magnetic run in fifty ended in another state."}, "notes": ["A learned potential took the relaxation's first steps, and DFT finished it. No distortion of lower symmetry was looked for, except any that an order of spins or orbitals brings, so the crystal may be unstable against one.", "The hull is built from a list of measured and predicted phases of these elements, in the same method. Most of those were relaxed by a learned potential and then loosely by DFT, which in a few left the potential's cell as it was.", "In our tests the cohesive energies of 22 transition metals missed by 0.4 eV per atom on average, and a compound carries its elements' errors in proportion.", "The states at the Fermi level are averaged over about 0.1 eV.", "A label such as O1 counts that element's sites, in the structure's order.", "The formation energy is relative to solid Hg, hcp Os and O₂ molecules.", "Our list of phases has no other structure of this formula, so none was compared.", "Without a U, r²SCAN can turn an insulating oxide or halide with moments into a metal.", "The magnetic orders were compared without spin–orbit coupling, which is strong on Os, and can change which is lowest.", "r²SCAN can give a metal moments that are too large, or that the real one lacks, and can choose the wrong order."], "values": {"formation_energy_eV_per_atom": -0.9, "energy_above_hull_meV_per_atom": 0, "cohesive_energy_eV_per_atom": 4.27, "band_gap_eV": 0.0, "states_at_fermi_level_per_eV_per_atom": 0.11, "unenhanced_sommerfeld_coefficient_mJ_per_K2_per_mol_of_atoms": 0.27, "density_g_per_cm3": 10.91, "volume_Å3_per_atom": 12.36, "magnetic_order": "antiferromagnetic", "kind_of_order_is_decided_in_this_method": true, "net_moment_μB_per_formula_unit": 0.0, "formation_energy_with_spin_orbit_eV_per_atom": -0.897, "band_gap_with_spin_orbit_eV": 0.0, "states_at_fermi_level_with_spin_orbit_per_eV_per_atom": null, "dimensions_of_bonding": 3, "is_polar": false, "nearest_neighbours_Å": {"Os–O": 1.94, "Hg–O": 2.23}, "neighbours": {"Hg": "8 O (2 at 2.23 and 6 at 2.63 Å, the nearest two 180° apart)", "Os": "6 O at 1.94 Å [OsO₆ octahedron]", "O1": "4 Hg at 2.23 Å", "O2": "2 Os at 1.94 Å (140° apart) and 2 Hg at 2.63 Å"}, "shortest_distances_of_other_pairs_Å": {"Hg–Hg": 3.64, "Hg–Os": 3.64, "Os–Os": 3.64}, "lowest_mixture_of_other_formulas": [{"formula": "OsO4", "space_group": "C2/c", "share_of_atoms": 0.606, "formation_energy_eV_per_atom": -1.023, "structure_is_from": "the Materials Project"}, {"formula": "Os2O5", "space_group": "C2/c", "share_of_atoms": 0.212, "formation_energy_eV_per_atom": -1.088, "structure_is_from": "OQMD"}, {"formula": "Hg", "share_of_atoms": 0.182}], "energy_above_that_mixture_meV_per_atom": -49}, "measured": ["The measured magnetic order is antiferromagnetic, probably in an all-in–all-out pattern, at 2.3 K, by muon spin rotation, on a polycrystal (Kataoka et al., arXiv:2112.11558, 2021).", "The measured Néel temperature is 88 K, by magnetic susceptibility, on an aggregate of small crystals (Kataoka et al., arXiv:2112.11558, 2021).", "The measured Debye temperature is 270 K, from the low-temperature heat capacity, on an aggregate of small crystals (Kataoka et al., arXiv:2112.11558, 2021).", "The measured Sommerfeld coefficient is 13.3 mJ/K² per mole of formula units, where poorer crystals gave 20, below 7 K, from the heat capacity (Kataoka et al., arXiv:2112.11558, 2021).", "A real order can be non-collinear, or repeat over a longer distance than any of the few arrangements that are calculated.", "Measured: Sommerfeld coefficient 1.21 mJ/(K² mol of atoms) (where poorer crystals gave 20, below 7 K, from the heat capacity)."], "structure": {"origin_choice": 2, "cell": {"a": 10.285}, "sites": [["Hg", "16c", 0, 0, 0], ["Os", "16d", 0.5, 0.5, 0.5], ["O", "8a", 0.125, 0.125, 0.125], ["O", "48f", 0.4348, 0.125, 0.125]], "relaxed_in": "r²SCAN", "before_relaxation": {"source": "a calculated one from the Materials Project", "space_group": "Fd-3m", "origin_choice": 2, "cell": {"a": 10.401}, "sites": [["Hg", "16c", 0, 0, 0], ["Os", "16d", 0.5, 0.5, 0.5], ["O", "8a", 0.125, 0.125, 0.125], ["O", "48f", 0.4366, 0.125, 0.125]]}}, "notes_on_the_results": {"notes": ["The values with spin–orbit coupling rest on a further run, with no atom moved and the spins started along c. All the others leave it out. The states vary steeply with energy near the Fermi level, so their average can be far from the density at that level itself.", "Through its 8 O, Hg shares edges with 6 Hg and 6 Os. Through its 6 O, Os shares edges with 6 Hg, and corners with 6 Os (Os–O–Os 140°).", "The relaxed crystal is itself among the listed phases, one from the Materials Project, and the Materials Project or the COD lists a sample in its space group.", "In its magnetic order, a distortion shifts atoms by up to 0.06 Å, which is averaged out in the structure that is given. Before that averaging, Os has 6 O (2 at 1.91, 2 at 1.93 and 2 at 1.97 Å)."]}, "run_times": {"relaxation_and_ground_state": ["The learned potential PET-MAD, first guess at the structure, which DFT may not use (22 atoms): 10 s on 4 vCPUs (Intel Xeon).", "r²SCAN single point, 14 runs (22 atoms): from 9 s (5×5×5 k-mesh, light settings) to 36 s (4×4×4 k-mesh, spin-polarised) on 4 vCPUs (AMD EPYC), summing to 4.9 min.", "r²SCAN single point, 11 runs (spin-polarised): from 6 s (22 atoms, 5×5×5 k-mesh, light settings) to 98 s (44 atoms, 245 k-points) on 16 vCPUs (AMD EPYC), summing to 4.4 min.", "r²SCAN relaxation, 4 runs (spin-polarised): from 12 s (22 atoms, 5×5×5 k-mesh, 5 steps) to 91 s (44 atoms, 72 k-points, 7 steps) on 16 vCPUs (AMD EPYC), summing to 2.2 min.", "r²SCAN single point, 2 runs (22 atoms, 4×4×4 k-mesh, spin-polarised, light settings): 45 s each on 4 vCPUs (AMD EPYC).", "r²SCAN single point with band energies (44 atoms, 245 k-points, bands at 66 k-points, spin-polarised): 1.8 min on 16 vCPUs (AMD EPYC).", "r²SCAN single point with density of states (44 atoms, 32 k-points, 256-point k-mesh for the density of states, spin-polarised): 57 s on 16 vCPUs (AMD EPYC).", "r²SCAN+SOC single point with density of states (44 atoms, 32 k-points, 256-point k-mesh for the density of states): 2.5 min on 16 vCPUs (AMD EPYC).", "Together these used 3.6 vCPU-hours."]}}